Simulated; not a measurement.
{"material": "amorphous Hf₀.₉Ba₀.₁O₁.₉ on Si", "family": "amorphous insulators on silicon, germanium and other cubic channels", "design": {"channel": "Si", "host": "Hf", "guest": "Ba", "share": 0.1, "nitrogen": 0}, "what": "one cell of amorphous Hf₀.₉Ba₀.₁O₁.₉", "formula": "Ba3Hf31O65", "method": "Quenched from the melt with the learned potential PET-MAD, which also gave the vibrations, and relaxed with its cell in r²SCAN (our DFT code). The gap with vibrations is from one snapshot, so its difference from the gap at rest is noisy. A gap is at Γ. It passes over one filled level for every 20 anions, and up to as many empty ones that are spread over fewer than ten atoms. The optical permittivity is from r²SCAN in VASP.", "check_against_measurements": {"summary": "This method failed its check, against internal photoemission from one group on 12 channels and photoemission from seven groups on silicon. Between channels, a change in the insulator's conduction edge over the channel's valence edge was 0.68 eV off (root mean square), where 0.5 was allowed and predicting no change gives 0.70. A change of insulator was 0.69 eV off for electrons, against 0.64, and 0.87 for holes, against 0.92. Without silica, both were about twice as far off as predicting no change. Against internal photoemission, the conduction edges of insulators other than silica lay 0.5 eV too low on silicon, on average, and 0.5 eV too high on germanium. Barriers for holes were 0.7 eV too high on average, and Al₂O₃'s and HfO₂'s on silicon 0.9 to 2.3 eV too high. Nine of the alloy channels weren't compared, SiGe among them. The channel's gap, which the barrier for electrons subtracts, is unchecked, as are the density, the permittivity and the bonds.", "properties": {}}, "caveats": ["By our own rule, a cell is partly crystallised if its cations' strongest Bragg peak is over half a perfect crystal's. Glassy ones have 0.15 to 0.4 of it, and some lie between.", "The hybrid's gaps of these glasses can miss those of real films by about 2 eV either way. Silica's is 9.9 eV against a measured 8.9 (Afanas'ev and Stesmans, 2000)."], "quench_ps": 13.8, "partly_crystallised": false, "density_g_cm3": 8.69, "optical_permittivity_zz": 4.102, "gap_ev": {"r2scan": 4.623, "hse06": 5.693, "dielectric_dependent_pbe0": 6.388, "dielectric_dependent_pbe0_with_vibrations": 6.227}, "cations": {"Ba": {"anions_around": 7.0, "median_bond_angstrom": 2.847}, "Hf": {"anions_around": 6.258, "median_bond_angstrom": 2.098}}, "largest_force_left_ev_angstrom": 0.014, "structure_from_learned_potential": {"lattice_angstrom": [[11.011, 0.0, 0.0], [0.0, 11.011, 0.0], [0.0, 0.0, 11.011]], "sites_fractional": [["O", 0.938, 0.4514, 0.6406], ["O", 0.133, 0.7432, 0.1184], ["O", 0.7394, 0.1546, 0.9952], ["Ba", 0.8948, 0.712, 0.1528], ["Hf", 0.2333, 0.6839, 0.2776], ["O", 0.4976, 0.9054, 0.4397], ["Hf", 0.6122, 0.148, 0.848], ["Hf", 0.0115, 0.9023, 0.4512], ["O", 0.2138, 0.9953, 0.8142], ["O", 0.0986, 0.7937, 0.6342], ["Hf", 0.4348, 0.1735, 0.6232], ["O", 0.8371, 0.5599, 0.3602], ["O", 0.9892, 0.1127, 0.7852], ["Hf", 0.4665, 0.7499, 0.5315], ["O", 0.3665, 0.9607, 0.2239], ["O", 0.9041, 0.9226, 0.6098], ["O", 0.9886, 0.3728, 0.3948], ["Hf", 0.8872, 0.5927, 0.7571], ["O", 0.1061, 0.4459, 0.0863], ["O", 0.2933, 0.2326, 0.7317], ["Hf", 0.5257, 0.479, 0.7265], ["Hf", 0.6711, 0.7381, 0.8816], ["O", 0.7998, 0.7611, 0.752], ["O", 0.1836, 0.2086, 0.2672], ["O", 0.1114, 0.0251, 0.5644], ["O", 0.8463, 0.3718, 0.8676], ["O", 0.2894, 0.494, 0.2329], ["O", 0.8329, 0.4477, 0.1079], ["Hf", 0.4803, 0.8414, 0.1311], ["O", 0.2421, 0.3494, 0.4497], ["Hf", 0.9755, 0.3528, 0.0098], ["O", 0.607, 0.02, 0.249], ["Hf", 0.3407, 0.1049, 0.0926], ["O", 0.6158, 0.1965, 0.6625], ["Ba", 0.3113, 0.5253, 0.9979], ["Hf", 0.1469, 0.1724, 0.4591], ["Hf", 0.1411, 0.3951, 0.261], ["Hf", 0.7221, 0.5761, 0.5167], ["O", 0.0546, 0.6161, 0.8163], ["Hf", 0.0016, 0.5377, 0.4815], ["O", 0.6107, 0.3635, 0.1093], ["O", 0.8556, 0.2099, 0.5815], ["Hf", 0.7316, 0.904, 0.6492], ["Hf", 0.8611, 0.0046, 0.9567], ["Hf", 0.833, 0.3851, 0.2883], ["Hf", 0.0561, 0.9494, 0.7211], ["O", 0.5331, 0.5765, 0.5611], ["O", 0.3637, 0.6785, 0.408], ["O", 0.0092, 0.8952, 0.9058], ["O", 0.3509, 0.9413, 0.996], ["O", 0.9045, 0.9931, 0.1299], ["O", 0.3363, 0.5234, 0.7462], ["O", 0.8857, 0.6514, 0.5695], ["O", 0.7085, 0.5228, 0.6951], ["O", 0.5169, 0.8077, 0.9538], ["O", 0.7394, 0.2245, 0.2966], ["Hf", 0.6953, 0.4416, 0.9648], ["Hf", 0.1983, 0.6725, 0.7181], ["O", 0.7607, 0.8561, 0.9862], ["O", 0.4461, 0.1942, 0.2199], ["Hf", 0.7059, 0.2026, 0.4918], ["O", 0.5716, 0.8188, 0.7289], ["O", 0.4342, 0.3596, 0.6094], ["O", 0.3483, 0.7884, 0.6634], ["O", 0.5861, 0.337, 0.8463], ["O", 0.2645, 0.7543, 0.8773], ["O", 0.9669, 0.2861, 0.1916], ["O", 0.703, 0.3973, 0.4496], ["O", 0.6678, 0.7608, 0.5016], ["O", 0.736, 0.0179, 0.7961], ["O", 0.3716, 0.7098, 0.15], ["O", 0.2709, 0.2346, 0.9928], ["O", 0.1585, 0.5478, 0.5822], ["O", 0.0132, 0.1738, 0.999], ["O", 0.7934, 0.6032, 0.9279], ["O", 0.0195, 0.0659, 0.3622], ["O", 0.0986, 0.2705, 0.6098], ["Hf", 0.4052, 0.8818, 0.8199], ["Hf", 0.4433, 0.0569, 0.3561], ["O", 0.3178, 0.1024, 0.4885], ["O", 0.8635, 0.8532, 0.3522], ["O", 0.1658, 0.0221, 0.0965], ["O", 0.5227, 0.1938, 0.4532], ["Hf", 0.9431, 0.285, 0.7136], ["O", 0.5642, 0.5658, 0.8939], ["Hf", 0.0311, 0.1106, 0.1815], ["Hf", 0.6249, 0.1836, 0.1462], ["Hf", 0.2455, 0.3892, 0.6298], ["Ba", 0.4613, 0.4187, 0.3623], ["O", 0.0898, 0.5702, 0.3223], ["O", 0.1343, 0.8076, 0.3693], ["O", 0.6255, 0.7761, 0.2216], ["O", 0.4677, 0.0505, 0.7653], ["Hf", 0.1672, 0.1785, 0.8596], ["O", 0.7059, 0.0134, 0.4971], ["O", 0.5108, 0.1186, 0.0054], ["Hf", 0.6872, 0.8844, 0.3546], ["Hf", 0.1704, 0.8652, 0.9961], ["O", 0.0842, 0.3423, 0.8423]]}, "structure_after_r2scan": {"lattice_angstrom": [[11.176, -0.096, 0.079], [-0.096, 10.955, 0.072], [0.079, 0.072, 10.903]], "sites_fractional": [["O", 0.9328, 0.451, 0.6384], ["O", 0.1372, 0.7494, 0.1231], ["O", 0.7401, 0.1584, 0.9913], ["Ba", 0.9, 0.7136, 0.1482], ["Hf", 0.2353, 0.6886, 0.2815], ["O", 0.5007, 0.9038, 0.4407], ["Hf", 0.612, 0.1446, 0.8462], ["Hf", 0.0079, 0.9015, 0.4513], ["O", 0.2035, 0.9953, 0.8184], ["O", 0.0961, 0.7929, 0.6399], ["Hf", 0.4306, 0.1707, 0.6235], ["O", 0.8418, 0.5602, 0.3585], ["O", 0.9773, 0.1074, 0.7922], ["Hf", 0.4682, 0.7477, 0.5345], ["O", 0.3632, 0.9612, 0.2248], ["O", 0.9024, 0.9221, 0.6105], ["O", 0.9889, 0.3746, 0.3942], ["Hf", 0.8838, 0.5895, 0.7584], ["O", 0.1121, 0.4509, 0.0835], ["O", 0.2846, 0.2244, 0.7253], ["Hf", 0.5255, 0.4772, 0.7266], ["Hf", 0.6702, 0.7379, 0.8838], ["O", 0.7955, 0.7587, 0.7508], ["O", 0.1838, 0.2127, 0.2651], ["O", 0.1084, 0.0245, 0.5658], ["O", 0.8535, 0.3818, 0.8646], ["O", 0.2915, 0.497, 0.2343], ["O", 0.8363, 0.4477, 0.1065], ["Hf", 0.4843, 0.8469, 0.1336], ["O", 0.2453, 0.3491, 0.4523], ["Hf", 0.9807, 0.362, 0.0076], ["O", 0.603, 0.0141, 0.2419], ["Hf", 0.3446, 0.106, 0.0906], ["O", 0.6106, 0.1938, 0.6611], ["Ba", 0.321, 0.5336, 0.0002], ["Hf", 0.1495, 0.1714, 0.4589], ["Hf", 0.1432, 0.399, 0.2606], ["Hf", 0.7245, 0.5765, 0.5153], ["O", 0.0485, 0.6125, 0.8182], ["Hf", 0.0013, 0.5389, 0.4825], ["O", 0.6133, 0.3638, 0.1114], ["O", 0.8486, 0.2099, 0.5864], ["Hf", 0.731, 0.9023, 0.6461], ["Hf", 0.8603, 0.0062, 0.9538], ["Hf", 0.8363, 0.3847, 0.2881], ["Hf", 0.0506, 0.9481, 0.7239], ["O", 0.5364, 0.5743, 0.5586], ["O", 0.3607, 0.6796, 0.4147], ["O", 0.0047, 0.8906, 0.9118], ["O", 0.3506, 0.9412, 0.9939], ["O", 0.9024, 0.0022, 0.1285], ["O", 0.3366, 0.5233, 0.7456], ["O", 0.8862, 0.6529, 0.5687], ["O", 0.7074, 0.5208, 0.6944], ["O", 0.5164, 0.8057, 0.9558], ["O", 0.7397, 0.2221, 0.2952], ["Hf", 0.6973, 0.4392, 0.9635], ["Hf", 0.1944, 0.6709, 0.7193], ["O", 0.7587, 0.8572, 0.9883], ["O", 0.4488, 0.1933, 0.2191], ["Hf", 0.7034, 0.2033, 0.4931], ["O", 0.5695, 0.8145, 0.7272], ["O", 0.4336, 0.3568, 0.6142], ["O", 0.3469, 0.7872, 0.6635], ["O", 0.5911, 0.3345, 0.8458], ["O", 0.2618, 0.7526, 0.8793], ["O", 0.9687, 0.2889, 0.1903], ["O", 0.7032, 0.397, 0.4471], ["O", 0.6702, 0.761, 0.5003], ["O", 0.7312, 0.0143, 0.795], ["O", 0.3751, 0.7147, 0.1553], ["O", 0.2803, 0.2367, 0.987], ["O", 0.1548, 0.545, 0.586], ["O", 0.0196, 0.1841, 0.9986], ["O", 0.7889, 0.6051, 0.9314], ["O", 0.0227, 0.0651, 0.361], ["O", 0.0938, 0.2699, 0.606], ["Hf", 0.4073, 0.8755, 0.8204], ["Hf", 0.4426, 0.0543, 0.3573], ["O", 0.3169, 0.1006, 0.4869], ["O", 0.8635, 0.8533, 0.3486], ["O", 0.1664, 0.0299, 0.0896], ["O", 0.523, 0.1907, 0.4526], ["Hf", 0.9449, 0.2833, 0.712], ["O", 0.5644, 0.5627, 0.8943], ["Hf", 0.0327, 0.1149, 0.1798], ["Hf", 0.6275, 0.1826, 0.1458], ["Hf", 0.2445, 0.3879, 0.6338], ["Ba", 0.4625, 0.4195, 0.3604], ["O", 0.0954, 0.5712, 0.3236], ["O", 0.1316, 0.807, 0.3747], ["O", 0.6228, 0.772, 0.2236], ["O", 0.4638, 0.0475, 0.7667], ["Hf", 0.1659, 0.177, 0.8667], ["O", 0.7075, 0.0134, 0.4923], ["O", 0.5146, 0.1129, 0.0066], ["Hf", 0.6895, 0.8837, 0.3508], ["Hf", 0.1703, 0.8698, 0.9939], ["O", 0.0899, 0.3423, 0.8344]]}, "run_times": ["r²SCAN and HSE06 on the channel's crystal in our DFT code (8 atoms): 26 s on 16 vCPUs (Intel Xeon).", "melt, quench and vibrations of the glass with PET-MAD, 6 runs (99 atoms): 970 to 2,578 s each on 4 vCPUs (AMD EPYC, Intel Xeon).", "r²SCAN relaxation of the glass in our DFT code, 6 runs (99 atoms): 268 to 733 s each on 16 vCPUs (Intel Xeon).", "levels of the glass in our DFT code, once with HSE06 and twice with dielectric-dependent PBE0, 6 runs (99 atoms): 452 to 945 s each on 16 vCPUs (AMD EPYC, Intel Xeon).", "melt and quench of the insulator on the channel with PET-MAD, 10 runs (214 atoms): 519 to 1,431 s each on 16 vCPUs (AMD EPYC, Intel Xeon).", "r²SCAN relaxation of the stack in our DFT code, 10 runs (214 atoms): 172 to 521 s each on 16 vCPUs (AMD EPYC, Intel Xeon)."]}